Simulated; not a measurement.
{"formula": "Sc6SbS4", "space_group": "Cmcm", "property": "band gap", "method": {"name": "HSE06, without phonons or spin–orbit coupling", "program": "dft", "known_error": "In our tests HSE06 closed several narrow gaps, of up to 0.3 eV, and an optical one of 0.75 eV. A zero can also be false where the real crystal has a lower symmetry."}, "notes": ["The calculation keeps the crystal's symmetry, so it could miss a gap that needs orbitals or charges to order, or atoms to pair."], "structure": {"cell": {"a": 3.77, "b": 12.114, "c": 18.675}, "sites": [["Sc", "4a", 0, 0, 0], ["Sc", "4c", 0, 0.1518, 0.25], ["Sc", "8f", 0, 0.2738, 0.5848], ["Sc", "8f", 0, 0.4595, 0.1596], ["Sb", "4c", 0, 0.8327, 0.25], ["S", "8f", 0, 0.0916, 0.1227], ["S", "8f", 0, 0.3615, 0.0409]], "relaxed_in": "r²SCAN", "starting_structure": "a calculated one from the Alexandria database"}, "values": {"band_gap_eV": 0.0, "band_gap_with_spin_orbit_eV": null}, "ground_state": {"method": "r²SCAN", "program": "dft", "energy_above_hull_meV_per_atom": 20, "band_gap_eV": 0.0, "band_gap_with_spin_orbit_eV": 0.0, "magnetic_order": "none"}, "notes_on_the_results": {"notes": ["HSE06 with spin–orbit coupling wasn't run, since so plain a metal would have no gap with it either."]}, "run_times": {"this_property": ["HSE06 single point with band energies (22 atoms, 54 k-points, bands at 13 k-points): 6.9 min on 32 vCPUs (AMD EPYC)."]}}